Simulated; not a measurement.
{"formula": "VAgAu4", "space_group": "Pmmm", "property": "magnetic moments under pressure", "method": {"name": "r²SCAN, from cells of slightly less and more volume with the shape and atoms relaxed, at 0 K", "program": "dft", "known_error": "In our tests of r²SCAN on three strongly magnetic metals, the net moment's fall with pressure was within 12% of the measured one in two of them, but three times too small in YFe₂, and in 29 crystals whose d ln m/d ln V was 1 or more, another meta-GGA found no magnetic order in half, and typically differed by a factor of two in the rest."}, "notes": ["The values leave out spin–orbit coupling.", "The remaining notes are on the crystal's structure and ground state.", "r²SCAN can give a metal moments that are too large, or that the real one lacks, and can choose the wrong order."], "values": {"log_moment_slope_with_log_volume": 0.8, "hydrostatic_bulk_modulus_GPa": 134}, "structure": {"cell": {"a": 3.06, "b": 3.779, "c": 8.878}, "sites": [["V", "1a", 0, 0, 0], ["Ag", "1h", 0.5, 0.5, 0.5], ["Au", "2q", 0, 0, 0.3299], ["Au", "2t", 0.5, 0.5, 0.1581]], "relaxed_in": "r²SCAN", "starting_structure": "a calculated one from the Alexandria database"}, "ground_state": {"method": "r²SCAN", "program": "dft", "energy_above_hull_meV_per_atom": 30, "magnetic_order": "antiferromagnetic"}, "notes_on_the_results": {"notes": ["With 2% less and more volume (steps of 0.02 in ln V), and the shape and atoms relaxed, in the same magnetic order, the pressure changes by +2.84 and −2.52 GPa, which is a bulk modulus of 134 GPa. Each 1% of volume changes a by 0.67%, b by 0.03% and c by 0.30%.", "The integral of the spin density's size, which is 0.47 μB per atom, changes by −1.64% when squeezed and by +1.58% when stretched, so d ln m/d ln V is 0.80."]}, "run_times": {"this_property": ["r²SCAN relaxation in a fixed cell, 8 runs (12 atoms, 500 k-points, spin-polarised): from 18 s (1 step) to 81 s (3 steps) on 16 vCPUs, summing to 7.2 min."]}}